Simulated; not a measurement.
{"formula": "Y3Co2Ge3", "space_group": "Cmcm", "property": "magnetic ground state among collinear orders", "method": {"name": "r²SCAN", "program": "dft", "known_error": "On metals of V to Ni other than oxides and halides in our tests, it told rightly whether a magnet has a net moment or is an antiferromagnet in 82 of 96, made strong magnets' net moments 14% too large on average, and gave moments to 13 of 22 that have no magnetic order. Its competing phases and elements may have used one too. Put on one zero, their energies agreed within 0.13 meV per atom in nine of ten, but about one magnetic run in fifty ended in another state."}, "notes": ["The moments are spins alone, and a site's is that within a sphere whose radius is about 0.4 of its atom's shortest bond.", "A label such as Y1 counts that element's sites, in the structure's order.", "r²SCAN puts the magnetic metals Cr, Fe and Co too low in energy beside many of their compounds, so one that has been made can seem unstable, most of all where that element is among its competing phases.", "r²SCAN can give a metal moments that are too large, or that the real one lacks, and can choose the wrong order."], "caution": "Some of these results are doubtful; see the notes after them.", "structure": {"cell": {"a": 4.191, "b": 10.47, "c": 13.938}, "sites": [["Y", "4c", 0, 0.1367, 0.25], ["Y", "8f", 0, 0.4157, 0.1096], ["Co", "8f", 0, 0.29, 0.5867], ["Ge", "4c", 0, 0.8336, 0.25], ["Ge", "8f", 0, 0.122, 0.0411]], "relaxed_in": "r²SCAN", "starting_structure": "a calculated one from the Materials Cloud three-dimensional crystals database, as copied in the data set Massive Atomic Diversity"}, "values": {"magnetic_order": "antiferromagnetic", "kind_of_order_is_decided_in_this_method": true, "net_moment_μB_per_formula_unit": 0.0, "site_moments_μB": {"Y1": [0.07, -0.07], "Co": [1.32, -1.32]}, "list_of_orders": [{"order": "the ground state's order (spins opposed in none of the Co–Co pairs at 3.29 Å, none at 4.57 Å and all at 5.02 Å)", "energy_meV_per_magnetic_atom": -4.6}, {"order": "parallel spins", "energy_meV_per_magnetic_atom": 0}, {"order": "spins opposed in none of the Co–Co pairs at 3.29 Å, all at 4.57 Å and all at 5.02 Å", "energy_meV_per_magnetic_atom": 26}, {"order": "spins opposed in none of the Co–Co pairs at 3.29 Å, all at 4.57 Å and none at 5.02 Å", "energy_meV_per_magnetic_atom": 36}, {"order": "spins opposed in all of the Co–Co pairs at 3.29 Å, none at 4.57 Å and all at 5.02 Å", "energy_meV_per_magnetic_atom": 44}]}, "ground_state": {"method": "r²SCAN", "program": "dft", "energy_above_hull_meV_per_atom": 11}, "notes_on_the_results": {"notes": ["By their coarse meshes of k-points, the list's energies can be several meV off.", "Spins are parallel out to 4.55 Å, and opposed in all of the Co–Co pairs at 5.02 Å and in all at 5.64 Å.", "This is the lowest state found from 15 collinear starts. The list's distances and energies, per Co, are from rougher runs with fewer k-points, on the structure relaxed from parallel spins. With the two compared states relaxed and with the full k-points, this state lies 4.9 meV per Co below parallel spins. The list leaves out further states, from +39 up."]}}